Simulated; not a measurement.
{"formula": "HfZnPN", "space_group": "R-3m", "property": "spin–orbit splittings at the band edges", "method": {"name": "r²SCAN with spin–orbit coupling", "program": "dft", "known_error": "In our tests on 11 semiconductors with no atom heavier than tellurium, r²SCAN's split-off energies were typically 5% under the measured ones (in Carrier and Wei, arXiv:cond-mat/0403409), while its gaps are usually too narrow, and its spin splittings have had only one test against measurement (Sakano et al., arXiv:1205.3005)."}, "notes": ["The bands, and so the gap, were made self-consistent with spin–orbit coupling, with no atom moved.", "The crystal has an inversion, which with time reversal keeps every level twofold, so no band's spins are split.", "Coordinates of k are in the reciprocal axes of the conventional cell."], "caution": "The crystal's structure or ground state is in some doubt; see the notes after the results.", "values": {"r²SCAN_gap_without_the_coupling_eV": 0.4, "r²SCAN_gap_with_the_coupling_eV": 0.35, "valence_top_at": "zone-boundary point k = (0, 0, 1.5)", "conduction_bottom_at": "near k = (0.31, 0.31, 0.03)", "valence_spin_splitting_meV": 0, "valence_spin_splitting_coefficient_α_eV_Å": 0, "conduction_spin_splitting_meV": 0, "conduction_spin_splitting_coefficient_α_eV_Å": 0}, "structure": {"cell": {"a": 3.719, "c": 29.768}, "sites": [["Hf", "6c", 0, 0, 0.1245], ["Zn", "6c", 0, 0, 0.3048], ["P", "6c", 0, 0, 0.3911], ["N", "6c", 0, 0, 0.1953]], "relaxed_in": "r²SCAN", "starting_structure": "a calculated one from the Alexandria database"}, "ground_state": {"method": "r²SCAN", "program": "dft", "energy_above_hull_meV_per_atom": 40, "magnetic_order": "none"}, "notes_on_the_results": {"notes": ["Without the coupling, neither edge is a threefold level that lies clear of the other bands, so no split-off energy is given.", "The remaining notes are on the crystal's structure and ground state.", "In r²SCAN, a gap as narrow as this crystal's is often half the real one, or less."]}, "run_times": {"this_property": ["r²SCAN+SOC single point with band energies (8 atoms, 128 k-points, with a search for the band edges over many further k-points): 9 s on 16 vCPUs (AMD EPYC)."]}}